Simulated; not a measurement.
{"formula": "NbMn2Pt", "space_group": "P4/mmm", "property": "magnetic ground state among collinear orders", "method": {"name": "r²SCAN", "program": "dft", "known_error": "On metals of V to Ni other than oxides and halides in our tests, it told rightly whether a magnet has a net moment or is an antiferromagnet in 82 of 96, made strong magnets' net moments 14% too large on average, and gave moments to 13 of 22 that have no magnetic order. Its competing phases and elements may have used any of our builds. Put on one zero, their energies agreed within 0.13 meV per atom in nine of ten, but about one magnetic run in fifty ended in another state."}, "notes": ["The moments are spins alone, and a site's is that within a sphere whose radius is about 0.4 of its atom's shortest bond.", "The values with spin–orbit coupling rest on a further run, with no atom moved and the spins started along c. All the others leave it out.", "Moments that are too large can reverse the polarisation's sign, as they do in iron.", "In our tests r²SCAN made most magnetic metals' net moments too large, a few by over half. A weak moment can be several times too large, and even a large one may not be real.", "r²SCAN's large moments on Mn made several metals' volumes over 5% too large in our tests."], "caution": "Some of these results are doubtful; see the notes after them.", "structure": {"cell": {"a": 4.169, "c": 3.449}, "sites": [["Nb", "1a", 0, 0, 0], ["Mn", "2e", 0, 0.5, 0.5], ["Pt", "1c", 0.5, 0.5, 0]], "relaxed_in": "r²SCAN", "starting_structure": "a calculated one from the Alexandria database"}, "values": {"magnetic_order": "ferrimagnetic", "kind_of_order_is_decided_in_this_method": true, "net_moment_μB_per_formula_unit": 4.96, "magnetisation_T": 0.97, "site_moments_μB": {"Nb": -1.28, "Mn": 3.35, "Pt": 0.12}, "spin_polarisation_at_fermi_level_percent": -32, "with_spin_orbit": {"sizes_of_spin_moments_μB": {"Nb": 1.26, "Mn": 3.33}, "net_spin_moment_μB_per_formula_unit": 4.97}, "without_it_on_the_same_k_points": {"sizes_of_spin_moments_μB": {"Nb": 1.27, "Mn": 3.34}, "net_spin_moment_μB_per_formula_unit": 4.96}, "list_of_orders": [{"order": "the ground state's order (spins opposed in all of the Mn–Nb pairs at 2.70 Å, none of the Mn–Mn pairs at 2.95 Å and none at 3.44 Å)", "energy_meV_per_magnetic_atom": 0}, {"order": "spins opposed in all of the Mn–Mn pairs at 2.95 Å and none at 3.44 Å (no moment on Nb)", "energy_meV_per_magnetic_atom": 171}, {"order": "spins opposed in half of the Mn–Mn pairs at 2.95 Å and none at 3.44 Å (no moment on Nb)", "energy_meV_per_magnetic_atom": 193}]}, "ground_state": {"method": "r²SCAN", "program": "dft", "energy_above_hull_meV_per_atom": 75}, "notes_on_the_results": {"notes": ["By their coarse meshes of k-points, the list's energies can be several meV off.", "The polarisation is averaged over about 0.1 eV, and is negative since it favours the minority spin.", "Spins are opposed in all of the Mn–Nb pairs at 2.71 Å and in none of the Mn–Mn pairs at 2.95 Å.", "This is the lowest state found from seven collinear starts. The list's distances and energies, per Nb or Mn atom, are from rougher runs with fewer k-points, on the structure relaxed from parallel spins. Some spins of a parallel start turned over by themselves, so there is no relaxed parallel state to compare with. The list leaves out further states, from +199 up."]}}